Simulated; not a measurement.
{"material": "amorphous La₅₀Nb₂₅Ta₂₅ oxide", "family": "optical oxide films and glasses", "design": {"base": "La", "second": "Nb", "second_percent": 25, "third": "Ta", "third_percent": 25, "fourth": null, "fourth_percent": 0}, "nominal_atomic_percent": {"La": 16.67, "Nb": 8.33, "O": 66.67, "Ta": 8.33}, "method": "One cell of this glass, which learned potentials quenched from the melt and DFT then relaxed. One cell's values scatter about the glass's. Springs kept the hot anions from pairing. So fast a quench leaves more disorder than a real glass has, and the composition may really crystallise or unmix. VASP then calculated the cells in r²SCAN+rVV10 at one k-point, without spin. A cell counts as relaxed if no force is over 0.15 eV/Å. A learned potential proposes how the ions follow a strain or a field, and directions in which it slides are pinned. That can leave one cell's modulus a fifth too high. The moduli are Voigt's averages, an upper bound. Neighbours are counted within 1.32 times the cation's usual distance to its three nearest anions, and their means are over the cations. The mean bond length averages each kind of bond's median. The formation energy is from the elements' crystals and molecules, whose runs had their own cutoff and k-meshes, with no correction. The electrons' responses are plain r²SCAN's. The spectrum is of independent electrons on a finer mesh, with the empty bands raised by HSE06's shift. Tauc's line is fitted where α is 30,000 to 200,000 per cm, and no gap is given where it ends well below the cells' lowest transitions. The index is at 633 nm, from ε∞ in a finite field, with that spectrum's dispersion.", "check_against_measurements": {"summary": "Against measurements on dense films and bulk glasses of oxides and oxynitrides, this method's mean error, and its root-mean-square error in a change, were: density 1% low and 5% (45 cases); Young's modulus 18% low and 21% (29 cases); index 1% high and 3% (34 cases); dielectric constant κ 3% low and 37% (76 cases); Tauc gap 13% low and 23% (31 cases, and 1 with no value). Over amorphous materials of all sorts, they were 1% high and 2% for 50 bond lengths, and 1% high and 13% for 53 coordination numbers. No formation energy or thermal conductivity was compared.", "properties": {"density": {"bar": "met", "least_change_taken_as_resolved": "12%"}, "Young's modulus": {"bar": "missed, with an error in a change of 21% (23% among films), against a bar of 11% and 64% for predicting no change", "least_change_taken_as_resolved": "26%"}, "refractive index": {"bar": "missed, with an error in a change of 4.1% among films, against a bar of 3.5% and 19% for predicting no change", "least_change_taken_as_resolved": "7%"}, "dielectric constant κ": {"bar": "missed, with an error in a change of 37% (45% among films), against a bar of 15% and 90% for predicting no change", "least_change_taken_as_resolved": "57%"}, "Tauc gap": {"bar": "missed, with an error in a change of 23%, against a bar of 9% and 39% for predicting no change", "least_change_taken_as_resolved": "26%"}, "mean bond length": {"bar": "missed, with an error in a change of 2.7% among films, against a bar of 2% and 22% for predicting no change", "least_change_taken_as_resolved": "4%"}, "mean coordination number": {"bar": "missed, with an error in a change of 13% (15% among films), against a bar of 10% and 69% for predicting no change", "least_change_taken_as_resolved": "17%"}}}, "known_limit": "In the comparison with measurements, five of nine films with much La or Zr had a calculated κ of 1.6 to 1.8 times the measured one, though two of LaLuO₃ had a third too little. So a rise in κ that comes from adding either may not be real.", "atoms_in_the_cell": {"La": 16, "Nb": 8, "O": 64, "Ta": 8}, "density_g_per_cm3": 6.555, "youngs_modulus_gpa": 95.705, "mean_coordination": 6.625, "mean_bond_length_angstrom": 2.291, "formation_energy_ev_per_atom": -3.417, "static_dielectric_constant": 23.093, "refractive_index": 2.119, "tauc_gap_ev": 4.743, "bulk_modulus_gpa": 92.836, "shear_modulus_gpa": 36.029, "electronic_dielectric_constant": 4.327, "hse06_gap_between_levels_at_gamma_ev": 4.635, "failures": [], "structure_from_the_learned_potential": {"cubic_cell_side_angstrom": 11.219, "positions_angstrom": {"La": [[7.534, 7.034, 4.662], [3.452, 5.723, 5.095], [8.148, 1.418, 8.194], [9.106, 6.014, 1.4], [6.183, 6.625, 10.599], [7.617, 10.764, 4.849], [2.433, 9.522, 5.636], [3.269, 2.413, 10.155], [0.886, 0.424, 1.756], [0.792, 11.129, 8.786], [7.807, 2.087, 0.989], [9.031, 5.207, 8.49], [4.805, 2.321, 5.136], [11.099, 5.885, 4.825], [3.69, 9.834, 10.812], [1.837, 6.039, 0.685]], "Nb": [[5.437, 7.713, 7.296], [8.555, 3.477, 4.757], [8.747, 8.859, 7.899], [10.701, 3.006, 10.792], [10.609, 0.821, 5.811], [2.602, 7.353, 8.838], [2.288, 3.401, 3.021], [10.427, 9.083, 0.031]], "O": [[9.009, 10.497, 6.98], [4.506, 4.29, 6.738], [10.156, 1.727, 0.842], [6.846, 3.849, 5.142], [0.345, 2.347, 5.476], [4.288, 10.051, 2.152], [3.19, 0.17, 9.023], [4.953, 4.362, 9.972], [7.073, 8.546, 6.634], [3.617, 0.517, 6.259], [4.539, 7.76, 9.14], [3.381, 7.225, 6.961], [10.976, 4.548, 0.588], [8.413, 6.115, 10.465], [8.253, 0.244, 10.276], [6.339, 0.555, 6.719], [10.993, 3.953, 8.885], [1.955, 5.75, 9.443], [8.745, 1.687, 5.739], [10.516, 1.531, 7.747], [6.404, 0.03, 0.96], [4.625, 9.517, 7.116], [7.363, 8.691, 9.215], [1.628, 8.82, 8.249], [10.941, 7.372, 0.195], [8.881, 3.047, 10.19], [10.491, 9.818, 1.846], [0.989, 1.892, 10.454], [2.005, 2.548, 7.976], [5.702, 8.729, 0.451], [3.241, 0.667, 0.624], [5.949, 0.912, 3.515], [9.038, 8.782, 4.49], [1.715, 5.249, 3.193], [10.093, 11.071, 4.263], [2.776, 3.423, 4.826], [9.821, 4.237, 6.209], [3.936, 7.507, 3.343], [1.278, 10.08, 3.589], [5.065, 2.152, 8.372], [8.49, 8.988, 0.343], [6.289, 6.039, 8.183], [3.425, 1.628, 3.088], [0.574, 8.115, 5.126], [6.864, 4.51, 1.122], [9.007, 5.238, 3.859], [0.767, 10.204, 10.979], [10.664, 7.33, 2.874], [2.978, 3.788, 1.13], [5.261, 2.379, 1.009], [5.69, 10.69, 9.486], [8.559, 2.6, 3.135], [9.379, 7.266, 7.216], [6.803, 7.063, 2.356], [4.413, 6.039, 0.929], [4.688, 4.29, 3.273], [2.522, 7.903, 10.737], [0.697, 10.827, 6.439], [0.757, 2.523, 2.759], [7.372, 3.601, 7.93], [6.212, 9.099, 3.919], [5.491, 6.759, 5.692], [10.055, 9.327, 9.274], [1.275, 4.994, 6.504]], "Ta": [[5.581, 4.08, 8.209], [5.014, 4.331, 1.469], [4.725, 0.14, 7.73], [7.084, 10.095, 10.76], [5.334, 8.328, 2.487], [4.737, 0.711, 2.034], [0.596, 3.397, 7.224], [10.801, 9.048, 3.708]]}}, "structure_relaxed_by_dft": {"cubic_cell_side_angstrom": 11.126, "positions_angstrom": {"La": [[7.345, 6.846, 4.645], [3.306, 5.696, 5.229], [8.125, 1.373, 8.069], [9.036, 6.05, 1.455], [6.162, 6.569, 10.591], [7.537, 10.565, 4.75], [2.755, 9.678, 4.878], [3.182, 2.503, 10.084], [0.76, 0.52, 1.513], [0.853, 10.918, 8.542], [7.662, 2.13, 0.922], [8.927, 5.152, 8.431], [4.907, 2.383, 5.092], [10.905, 6.122, 5.026], [3.588, 9.757, 10.706], [1.682, 6.097, 1.057]], "Nb": [[5.321, 7.705, 7.377], [8.586, 3.468, 4.677], [8.623, 8.746, 7.657], [10.568, 3.047, 10.673], [10.554, 0.713, 5.675], [2.557, 7.111, 9.045], [2.22, 3.352, 3.15], [10.294, 8.99, 10.981]], "O": [[9.05, 10.378, 6.76], [4.534, 4.243, 6.704], [9.978, 1.744, 0.787], [6.919, 4.019, 5.07], [0.311, 2.309, 5.376], [4.192, 9.948, 2.226], [3.143, 0.174, 8.906], [4.899, 4.385, 9.979], [7.034, 8.548, 6.471], [3.681, 0.556, 6.093], [4.504, 7.756, 9.238], [3.437, 6.928, 7.258], [10.816, 4.527, 0.644], [8.346, 5.994, 10.417], [8.186, 0.211, 10.159], [6.34, 0.523, 6.658], [10.881, 3.879, 8.782], [1.966, 5.507, 9.737], [8.677, 1.663, 5.584], [10.477, 1.433, 7.61], [6.275, 0.058, 0.875], [4.529, 9.425, 7.031], [7.231, 8.565, 9.011], [1.495, 8.497, 8.509], [10.82, 7.293, 0.01], [8.748, 3.045, 10.044], [10.322, 9.706, 1.689], [0.948, 1.905, 10.407], [1.991, 2.518, 7.902], [5.627, 8.689, 0.487], [3.211, 0.698, 0.612], [5.948, 0.855, 3.488], [9.137, 8.414, 4.322], [1.627, 5.179, 3.405], [9.998, 10.879, 4.12], [2.765, 3.343, 4.946], [9.789, 4.192, 6.206], [3.707, 7.578, 3.489], [1.309, 10.121, 3.226], [5.025, 2.119, 8.363], [8.355, 8.808, 0.247], [6.286, 5.981, 8.174], [3.412, 1.618, 3.141], [0.852, 8.207, 4.899], [6.783, 4.499, 1.168], [9.063, 5.266, 3.84], [0.748, 10.108, 10.762], [10.932, 7.236, 2.653], [2.931, 3.858, 1.286], [5.169, 2.423, 1.089], [5.621, 10.558, 9.337], [8.482, 2.671, 3.022], [9.33, 7.14, 7.022], [6.751, 6.972, 2.358], [4.448, 6.188, 1.232], [4.682, 4.306, 3.407], [2.568, 7.769, 10.925], [0.852, 10.729, 6.167], [0.711, 2.486, 2.77], [7.307, 3.528, 7.825], [6.094, 8.952, 3.835], [5.347, 6.781, 5.74], [9.88, 9.28, 9.067], [1.24, 5.023, 6.528]], "Ta": [[5.561, 4.08, 8.203], [4.939, 4.367, 1.588], [4.679, 0.186, 7.654], [6.983, 9.991, 10.622], [5.165, 8.136, 2.427], [4.676, 0.709, 2.028], [0.581, 3.344, 7.101], [10.81, 8.969, 3.488]]}}, "run_times": ["melt and quench on the learned potential PET-MAD-S 1.6 (with VASP's single points, to correct its pressure), 6 runs (96 atoms): 4,579 to 12,215 s each on 4 vCPUs (AMD EPYC, Intel Xeon).", "r²SCAN+rVV10 relaxation in VASP, 6 runs (96 atoms): 1,414 to 3,035 s each on 16 vCPUs (AMD EPYC, Intel Xeon).", "r²SCAN response to a field in VASP, 4 runs (96 atoms): 3,461 to 5,443 s each on 16 vCPUs (AMD EPYC, Intel Xeon).", "r²SCAN+rVV10 force constants in VASP, 4 runs (96 atoms): 636 to 1,487 s each on 16 vCPUs (AMD EPYC, Intel Xeon).", "r²SCAN+rVV10 elastic constants in VASP, 6 runs (96 atoms): 1,183 to 3,279 s each on 16 vCPUs (AMD EPYC, Intel Xeon).", "HSE06 levels in VASP, 4 runs (96 atoms): 460 to 683 s each on 16 vCPUs (AMD EPYC).", "r²SCAN optical spectrum in VASP, 4 runs (96 atoms): 1,153 to 1,601 s each on 16 vCPUs (AMD EPYC).", "r²SCAN response to a field in VASP (again, by damped steps, as the Born charges had missed their sum rule) (96 atoms): 5,849 s on 16 vCPUs (AMD EPYC)."]}